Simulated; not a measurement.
{"formula": "V2WFe", "space_group": "P4/mmm", "property": "magnetic moments under pressure", "method": {"name": "r²SCAN, from cells of slightly less and more volume with the shape and atoms relaxed, at 0 K", "program": "dft", "known_error": "In our tests of r²SCAN on three strongly magnetic metals, the net moment's fall with pressure was within 12% of the measured one in two of them, but three times too small in YFe₂, and in 29 crystals whose d ln m/d ln V was 1 or more, another meta-GGA found no magnetic order in half, and typically differed by a factor of two in the rest."}, "notes": ["The values leave out spin–orbit coupling.", "The remaining notes are on the crystal's structure and ground state.", "r²SCAN puts the magnetic metals Cr, Fe and Co too low in energy beside many of their compounds, so one that has been made can seem unstable, most of all where that element is among its competing phases.", "r²SCAN can give a metal moments that are too large, or that the real one lacks, and can choose the wrong order."], "values": {"log_moment_slope_with_log_volume": 3.07, "hydrostatic_bulk_modulus_GPa": 184}, "structure": {"cell": {"a": 3.028, "c": 5.923}, "sites": [["V", "2g", 0, 0, 0.2564], ["W", "1c", 0.5, 0.5, 0], ["Fe", "1d", 0.5, 0.5, 0.5]], "relaxed_in": "r²SCAN", "starting_structure": "a calculated one from the Alexandria database"}, "ground_state": {"method": "r²SCAN", "program": "dft", "energy_above_hull_meV_per_atom": 54, "magnetic_order": "ferrimagnetic"}, "notes_on_the_results": {"notes": ["With 2% less and more volume (steps of 0.02 in ln V), and the shape and atoms relaxed, in the same magnetic order, the pressure changes by +3.87 and −3.49 GPa, which is a bulk modulus of 184 GPa. Each 1% of volume changes a by 0.33% and c by 0.35%.", "The integral of the spin density's size, which is 1.21 μB per atom, changes by −6.11% when squeezed and by +6.19% when stretched, so d ln m/d ln V is 3.07. The net moment changes by +0.029 and −0.035 μB per formula unit."]}, "run_times": {"this_property": ["r²SCAN relaxation in a fixed cell, 5 runs (4 atoms, 3,872 k-points, spin-polarised): from 17 s (1 step) to 34 s (3 steps) on 16 vCPUs (Intel Xeon), summing to 1.9 min."]}}